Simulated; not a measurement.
{"formula": "Ho5NiSb2", "space_group": "Pnma", "property": "Bader charges", "method": {"name": "r²SCAN+rVV10, with Bader's analysis of the density", "program": "our DFT code", "known_error": "In our tests on ten compounds of lanthanides with 4f in the core, our DFT code's charge on the lanthanide was 0.03 to 0.08 e higher than VASP's, and no other element's differed by more."}, "notes": ["Sites are numbered by element in the order of the structure's list, and are given only where an element's atoms differ by 0.05 e or more.", "A Bader charge is not an oxidation state: in a salt it's usually smaller, and in an alloy it also counts how the atoms share the space.", "Our own script averages the atoms' charges, and gives any maximum of the density on a bond between two like atoms of a non-metal or metalloid to those atoms.", "Electrons between the atoms, as in an electride, count as an atom's unless the density has a maximum there.", "The values leave out spin–orbit coupling.", "The remaining notes are on the crystal's structure and ground state.", "Ho is calculated as trivalent, with its 4f electrons held in the core, so their moment and levels are left out. Its PAW file is pslibrary's, regenerated with an added f projector that was set by agreement with VASP.", "The ground state's values with spin–orbit coupling are our DFT code's without it, plus the changes that VASP finds in r²SCAN, since our DFT code can't add it with our PAW files that hold 4f electrons in the core."], "caution": "The crystal's structure or ground state is in some doubt; see the notes after the results.", "values": {"mean_charges_e": {"Ho": 1.24, "Ni": -2.34, "Sb": -1.94}, "charges_of_unlike_sites_e": {"Ho1": 1.14, "Ho2": 1.34, "Ho3": 1.41, "Ho4": 1.16}, "mean_basin_volumes_Å3": {"Ho": 19.8, "Ni": 29.0, "Sb": 37.9}}, "structure": {"cell": {"a": 11.991, "b": 8.673, "c": 7.839}, "sites": [["Ho", "4c", 0.0008, 0.25, 0.0454], ["Ho", "4c", 0.1935, 0.25, 0.6278], ["Ho", "4c", 0.2947, 0.25, 0.1592], ["Ho", "8d", 0.0663, 0.5386, 0.3204], ["Ni", "4c", 0.0116, 0.25, 0.4262], ["Sb", "8d", 0.1733, 0.0078, 0.9323]], "relaxed_in": "r²SCAN+rVV10", "starting_structure": "a calculated one from the Materials Project"}, "ground_state": {"method": "r²SCAN+rVV10", "program": "our DFT code", "energy_above_hull_meV_per_atom": 0, "magnetic_order_without_4f_moments": "ferromagnetic", "kind_of_order_is_decided_in_this_method": false}, "notes_on_the_results": {"notes": ["The remaining notes are on the crystal's structure and ground state.", "DFT often gives a metal weak moments, outside its 4f shells, that the real one lacks, so this one's may not be real. In the real crystal, ordered 4f spins can induce such weak moments, and set their order."]}, "run_times": {"this_property": ["Our DFT code, r²SCAN+rVV10 single point with Bader charges (32 atoms, 120 k-points, spin-polarised): 3.9 min on 16 vCPUs (AMD EPYC)."]}}